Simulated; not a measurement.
{"formula": "NH6AsO4", "space_group": "I-42d", "property": "the elastic constants, and the bulk, shear and Young's moduli", "method": {"name": "small strains, starting from the crystal as relaxed in AM05", "program": "VASP 6.6.1", "run_in": "AM05", "as_run": ["VASP strained the relaxed crystal, in AM05."], "in_general": "The cell is strained slightly along each independent direction, its atoms are relaxed, and the elastic constants are read from the stresses, in the ground state's own method and magnetic order. The moduli are Hill's means for a dense polycrystal at 0 K. They say how a perfect crystal gives at first, and nothing of when it yields or breaks. Our DFT code, VASP or ABINIT gives the forces and stresses, and our own scripts fit the constants to them. Outside our DFT code they also relax the atoms, and they correct VASP's stress for its cutoff.", "caveats": ["In the real crystal, the H of each of the shortest hydrogen bonds lies in one of two places at random. Here it lies midway between them."]}, "notes": ["VASP strained the relaxed crystal, in AM05."], "caution": "Some of these results are doubtful; see the notes after them.", "values": {"bulk_modulus_in_GPa": null, "shear_modulus_in_GPa": null, "Young's_modulus_in_GPa": null}, "structure": {"cell": {"a": 7.421, "c": 8.653}, "sites": [["N", "4a", 0, 0, 0], ["H", "8d", 0.341, 0.25, 0.125], ["H", "16e", 0.0196, 0.6151, 0.3185], ["As", "4b", 0, 0, 0.5], ["O", "16e", 0.0886, 0.668, 0.8588]], "relaxed_in": "AM05", "starting_structure": "a calculated one from the Materials Project"}, "notes_on_the_results": {"notes": ["Stiffness: a strain of about 1% moves atoms by up to 0.15 Å, too far for the stresses to be taken as linear in it, so there are no reliable elastic constants. The crystal is very soft along that motion, or unstable. Atoms of the site H1 move furthest, one of them roughly along b, under the strain ε₃ = +1%, ε₆ = −1.5% (x along a and y in the plane of a and b).", "A linear fit to the stresses all the same gives, in GPa, C₁₁ = 63.8, C₁₂ = 34.0, C₁₃ = 26.4, C₃₃ = 19.3, C₄₄ = 8.3, C₆₆ = −0.6 (atoms relaxed under strains of about 1%, x along a and y in the plane of a and b). By those the crystal would be mechanically unstable. These numbers may be far off, and don't count as results."]}, "run_times": {"this_calculation": ["The learned potential PET-OMat, finite-difference Hessian to precondition DFT's relaxation, 4 runs (24 atoms): 13 to 16 s each on 4 vCPUs (Intel Xeon), summing to 56 s.", "VASP, AM05 relaxation in a fixed cell for the elastic constants, 4 runs (24 atoms, 72 k-points): from 6.9 min (9 steps) to 23 min (19 steps) on 32 vCPUs, summing to 52 min.", "Together these used 28 vCPU-hours."]}}